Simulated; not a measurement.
{"formula": "CoGaCr2O6", "space_group": "R3", "property": "surface energy and band edges", "of": {"face": "(1 0 -1 4)", "terminations": ["2 O, with Co at 0.20 Å beneath it as cut", "2 O, with 2 O at 0.77 Å and 2 Cr at 1.03 Å beneath it as cut"]}, "method": {"name": "r²SCAN+U (U = 2.3 eV on Co and 1 eV on Cr) on a slab", "program": "dft"}, "notes": ["The cut breaks 11.2 Cr–O (1.96 to 2.02 Å), 5.6 Co–O (1.95 Å) and 5.6 Ga–O (2.09 Å) bonds per nm², for the two new faces together.", "The slab's two sides differ, so its energy and stress are their means, and any pair of numbers is in the order of the terminations.", "With a U, the d or f electrons at a face may have several states, and no other was sought.", "The slab is bare and stoichiometric. A learned potential (PET-OMat) chose its cut.", "The remaining notes are on the crystal's structure and ground state.", "In our tests on oxides, the gap in r²SCAN with a U missed measured ones by 0.5 eV on average, and was about as often too wide as too narrow.", "r²SCAN+U can choose the wrong magnetic order, or give one to a crystal that really has none."], "caution": "Some of these results are doubtful; see the notes after them.", "structure": {"cell": {"a": 4.944, "c": 13.394}, "sites": [["Co", "3a", 0, 0, 0], ["Ga", "3a", 0, 0, 0.4888], ["Cr", "3a", 0, 0, 0.1971], ["Cr", "3a", 0, 0, 0.6915], ["O", "9b", 0.0027, 0.3011, 0.0947], ["O", "9b", 0.0098, 0.6978, 0.5961]], "relaxed_in": "r²SCAN+U (U = 2.3 eV on Co and 1 eV on Cr)", "starting_structure": "a calculated one from the Alexandria database", "slab": {"atoms": 60, "thickness_A": 15.8, "surface_cell": {"a": 4.94, "b": 7.25, "gamma": 90.0}}}, "values": {"mean_surface_energy_J_per_m2": null, "ionisation_energy_eV": null, "electron_affinity_eV": null}, "ground_state": {"method": "r²SCAN+U", "program": "dft", "energy_above_hull_meV_per_atom": 58, "magnetic_order": "ferromagnetic"}, "notes_on_the_results": {"notes": ["As cut, the slab has an electric field inside, from a polar cut or from charge that passes between its sides, and it wasn't relaxed. Another termination of this face needn't have one. Such a field tilts a slab's levels, and makes its energy depend on its thickness. So its figures are unreliable, and none is given as a value."], "on_the_method": {"known_error": "None applies, since it gives no value."}}, "run_times": {"this_property": ["The learned potential PET-OMat, first guess at the structure, which DFT may not use (10 atoms): 14 s on 4 vCPUs (AMD EPYC).", "The learned potential PET-OMat, screening and relaxations of candidate slabs, 5 runs (at most 96 atoms): from 43 s (1 face) to 3.9 min (14 faces) on 16 vCPUs, summing to 9.7 min.", "r²SCAN+U single point, 30 runs (spin-polarised): from 29 s (10 atoms, 336 k-points) to 41 min (60 atoms, 88 k-points, cell with vacuum) on 16 vCPUs, summing to 4.5 h.", "r²SCAN+U single point, 5 runs (10 atoms, spin-polarised): from 80 s (120 k-points) to 97 s (150 k-points) on 4 vCPUs (Intel Xeon), summing to 7.3 min.", "r²SCAN+U single point (120 atoms, 49 k-points, spin-polarised, cell with vacuum): 83 min on 32 vCPUs (Intel Xeon).", "r²SCAN+U relaxation in a fixed cell, 8 runs (spin-polarised, cell with vacuum): from 67 s (30 atoms, 16 k-points, 7 steps) to 33 min (80 atoms, 20 k-points, 7 steps) on 16 vCPUs, summing to 72 min.", "r²SCAN+U single point with band energies, 3 runs (spin-polarised, cell with vacuum): from 9.8 min (50 atoms, 36 k-points, bands at 38 k-points) to 40 min (60 atoms, 88 k-points, bands at 29 k-points) on 16 vCPUs (Intel Xeon), summing to 67 min.", "r²SCAN+U single point with band energies (10 atoms, 100 k-points, bands at 1 k-point, spin-polarised): 74 s on 4 vCPUs (Intel Xeon).", "HSE06 single point with band energies (10 atoms, 100 k-points, bands at 8 k-points, spin-polarised): 48 s on 16 vCPUs (AMD EPYC).", "HSE06 single point, 3 runs (spin-polarised, cell with vacuum): from 12 min (30 atoms, 16 k-points) to 17 min (40 atoms, 15 k-points) on 16 vCPUs, summing to 44 min.", "Together these used 169 vCPU-hours.", "These runs were for 8 cuts of its faces together."]}}